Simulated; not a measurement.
{"formula": "Cs2SrPbBr6", "space_group": "P4/mmm", "property": "refractive index and optical absorption", "method": {"name": "r²SCAN with spin–orbit coupling, by independent particles, with the shift that would give HSE06's gap without the coupling, and without excitons, local fields or phonons", "program": "dft", "known_error": "In our tests it missed 15 measured gaps of compounds of Tl, Pb or Bi by 0.4 eV on average, mostly too low, and eight refractive indices were 4% too high."}, "notes": ["Each transition is smeared by 0.1 eV, which limits how well an onset is placed.", "In our tests on five halides of Tl or Pb, HSE06's gap with the coupling was 0.4 to 1.0 eV narrower than the measured one.", "The remaining notes are on the crystal's structure and ground state.", "Without spin–orbit coupling, the gap in r²SCAN+rVV10 of a halide of Tl or Pb is typically about 10% too narrow.", "With spin–orbit coupling a gap in r²SCAN+rVV10 is usually too narrow, so it needn't be nearer the real one than the gap without."], "caution": "Some of these results are doubtful; see the notes after them.", "values": {"refractive_index_at_long_wavelengths": 1.9, "electronic_permittivity": 3.61, "refractive_index_at_589_nm": 2.04, "refractive_index_at_589_nm_by_polarisation": {"across c": 2.12, "along c": 1.9}, "birefringence_at_long_wavelengths": 0.107, "birefringence_at_589_nm": 0.22, "abbe_number": null, "onset_of_direct_absorption_at_1_per_μm_eV": 1.89, "onset_above_band_gap_eV": 0.01, "onset_of_direct_absorption_at_10_per_μm_eV": 3.34, "direct_absorption_at_589_nm_per_μm": 4.2, "efficiency_of_an_ideal_solar_cell_0.5_μm_thick_by_direct_absorption_percent": 24.2}, "structure": {"cell": {"a": 5.896, "c": 11.818}, "sites": [["Cs", "2g", 0, 0, 0.2527], ["Sr", "1c", 0.5, 0.5, 0], ["Pb", "1d", 0.5, 0.5, 0.5], ["Br", "2e", 0, 0.5, 0.5], ["Br", "2f", 0, 0.5, 0], ["Br", "2h", 0.5, 0.5, 0.2505]], "relaxed_in": "r²SCAN+rVV10", "starting_structure": "a calculated one from the Alexandria database"}, "ground_state": {"method": "r²SCAN+rVV10", "program": "dft", "energy_above_hull_meV_per_atom": 43, "magnetic_order": "none"}, "notes_on_the_results": {"notes": ["Every transition is moved up by 0.28 eV, which without the coupling would make the least direct gap 2.87 eV, as in HSE06. The coupling narrows r²SCAN's least direct gap by 1.00 eV, to 1.60 eV, which the shift makes 1.88 eV. It narrows r²SCAN's band gap by 0.98 eV, and the same change turns the 2.86 eV in HSE06 into 1.88 eV.", "The absorption at 589 nm is rough: near that height above the edge, a sum on this k-mesh without the coupling is up to 30% off the converged absorption. The absorption that is given below without the coupling is the converged one.", "Some polarisation reaches 1 per μm at 1.88 eV, and at 3.07 eV all of them do, a spread of 1.19 eV. By axis, it is first reached at 1.88 eV across c and 3.07 eV along c.", "Up to 9 eV, the mean ε₂, smoothed by 0.1 eV, has peaks of 2.1 at 3.6 eV, 3.9 at 7.3 eV and 3.2 at 8.5 eV.", "Light of 589 nm lies above the direct gap, so the index there is the real part of a complex one, which we haven't tested and which can change fast with the wavelength. The mean index doesn't rise from 656 nm to 486, where it is 2.10 and 1.98, so it has no Abbe number.", "Sunlight (AM1.5G) offers 17.6 mA/cm² above the band gap of 1.88 eV, of which a film 500 nm thick on a mirror, with no reflection at its front, absorbs 16.7. With only the radiative loss of a perfect absorber with that gap, a film's efficiency would be 24.2%.", "Without the coupling, by the same functional and shift, absorption would reach 1 per μm at 2.87 eV, which is 0.01 eV above its band gap of 2.86 eV; the spread between polarisations would be 1.03 eV; the index at 589 nm would be 1.95; the Abbe number would be 9.8; a film's efficiency would be 6.0%."]}, "run_times": {"this_property": ["r²SCAN single point, 2 runs (10 atoms): 15 s (100 k-points) and 17 s (32 k-points) on 4 vCPUs (Intel Xeon).", "r²SCAN single point with band energies, 6 runs (10 atoms, 32 k-points): from 10 s to 22 s (both of those: bands at 6 k-points) on 4 vCPUs (Intel Xeon), summing to 98 s.", "HSE06 single point (10 atoms, 32 k-points): 20 s on 16 vCPUs (Intel Xeon).", "r²SCAN+SOC single point with band energies (10 atoms, 32 k-points, with a search for the band edges over many further k-points): 17 s on 16 vCPUs (Intel Xeon).", "r²SCAN+SOC single point with independent-particle optics (10 atoms, 75 k-points, 4,800-point k-mesh for the optics, 232 bands): 13 min on 16 vCPUs (AMD EPYC).", "r²SCAN single point with independent-particle optics (10 atoms, 75 k-points, 4,800-point k-mesh for the optics, 116 bands): 1.9 min on 16 vCPUs (AMD EPYC).", "r²SCAN single point with independent-particle optics (10 atoms, 75 k-points, 116 bands, k·p interpolation between the k-points): 82 s on 4 vCPUs (Intel Xeon).", "Together these used 4.4 vCPU-hours."]}}